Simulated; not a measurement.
{"formula": "SrY2Si3O10", "space_group": "P-1", "property": "point defect", "of": {"defect": "Al on Si's site", "site": ["Si", "2i", 0.1651, 0.8583, 0.3319]}, "method": {"name": "r²SCAN supercell at one k-point, searched from several starting structures in PBEsol, corrected for its size, and set against HSE06's band edges", "program": "VASP 6.6.1, with our DFT code for the band edges and the permittivity, and pydefect 0.10.1 for the correction", "known_error": "Twenty-four acceptors' levels were 0.26 eV from measured ones on average, and mostly too deep, and localised holes were up to 0.8 eV too deep; formation energies were 0.5 eV off for Schottky and Frenkel pairs, nearly all in halides, and a like calculation of neutral oxygen vacancies was 0.8 eV off."}, "notes": ["The remaining notes are on the crystal's structure and ground state.", "The gap in r²SCAN is typically 20 to 30% too narrow, by our tests."], "caution": "Some of these results are doubtful; see the notes after them.", "structure": {"cell": {"a": 6.763, "b": 6.901, "c": 9.281, "alpha": 72.31, "beta": 86.39, "gamma": 88.05}, "sites": [["Sr", "2i", 0.0977, 0.4057, 0.3179], ["Y", "2i", 0.3406, 0.237, 0.6903], ["Y", "2i", 0.3609, 0.7458, 0.9927], ["Si", "2i", 0.1651, 0.8583, 0.3319], ["Si", "2i", 0.1726, 0.2272, 0.0412], ["Si", "2i", 0.3791, 0.755, 0.6273], ["O", "2i", 0.0303, 0.2781, 0.618], ["O", "2i", 0.0329, 0.7088, 0.0371], ["O", "2i", 0.1153, 0.0855, 0.2195], ["O", "2i", 0.2397, 0.8859, 0.4883], ["O", "2i", 0.2698, 0.5445, 0.7169], ["O", "2i", 0.3184, 0.3994, 0.0656], ["O", "2i", 0.3226, 0.1029, 0.9546], ["O", "2i", 0.3308, 0.7427, 0.2506], ["O", "2i", 0.3862, 0.8945, 0.7404], ["O", "2i", 0.4116, 0.2929, 0.4482]], "relaxed_in": "r²SCAN", "starting_structure": "a measured one from the Crystallography Open Database"}, "values": {"host_band_gap_eV": 6.82, "stable_charges": [0, -1], "further_charges_may_be_stable": true, "transition_levels": [{"charges": "0/-1", "above_valence_band_eV": 1.53, "below_conduction_band_eV": 5.28, "kind": "hole localised at the defect"}], "formation_energy_with_fermi_level_at_valence_band_top_eV": {"+1": 2.36, "0": 1.7, "-1": 3.23}, "formation_energy_with_fermi_level_in_mid_gap_eV": -0.18, "growth_for_these_energies": {"favours_the_defect": "most", "chemical_potentials_from_elements_at_0_K_eV": {"Al": -6.7, "Si": -7.13}, "in_equilibrium_with": ["O₂ gas at 1000 K and 1 bar", "solid SrSiO₃ from the Materials Project", "solid SrAl₂Si₂O₈ from the Materials Project", "solid SrY₄Si₃O₁₃ (structure by analogy)"]}, "unpaired_electrons": {"0": 1, "-1": 0}, "capture_of_a_carrier": {"charge_before": 0, "captures": "electron", "zero_phonon_line_eV": 5.28, "relaxation_energy_eV": 1.55, "mean_phonon_energy_meV": 66, "huang_rhys_factor": 23.5, "classical_barrier_to_nonradiative_capture_eV": 2.26, "emission_peak_if_radiative_eV": 3.74, "emission_width_at_300_K_eV": 0.81}}, "ground_state": {"method": "r²SCAN", "program": "our DFT code", "energy_above_hull_meV_per_atom": 0, "magnetic_order": "none"}, "notes_on_the_results": {"notes": ["Charges from +1 to −1 were calculated, in a supercell of 64 atoms whose images lie 9.5 Å apart. There, at one mean-value k-point, away from Γ, VASP relaxed eleven defect structures with PBEsol, and then, with r²SCAN, the best at each charge that the defect held. A relaxation stops, often at its first step in the second functional, once it is predicted to gain under 4 meV more in the first or 8 meV in the second, and that gain is counted. One that runs out of steps may have up to 50 meV left. The size correction (after Kumagai and Oba) uses a static permittivity of 8.7 to 11.2 by axis. Of three sites it is on the one that is lowest at a charge of −1, by 0.15 and 0.52 eV in PBEsol. Its other charges were started only there, and on another site its levels may differ.", "Aligned by the mean electrostatic potential, HSE06's valence-band top lies 0.81 eV below r²SCAN's, and its conduction-band bottom 0.26 eV above r²SCAN's, whose gap is 5.74 eV with the supercell's settings. Unless it is said below, a deep level stays put while those edges move, so its depth changes by that edge's shift.", "At the level (0/−1) the hole is localised on a single O (one with 1 Si, 1 Sr and 1 Y neighbours). Its energy is taken from the orbital that it empties, in the distorted cell with that orbital filled, since r²SCAN would spread it out, and moves with the valence-band top from r²SCAN to HSE06. It isn't known whether the defect can turn positive, since no starting structure put a second hole into the first one's distortion.", "At a charge of −1, it has 4 O at 1.73 to 1.76 Å, where Si had 4 O at 1.61 to 1.64 Å. At a charge of 0 the defect has the localised hole. 70% of its orbital is on one O, with 19% on another O nearby. The first O's bond to Si, of 1.61 Å, lengthens by 0.04 Å, its bond to Y, of 2.24 Å, lengthens by 0.16 Å, and its bond to Sr, of 2.81 Å, lengthens by 0.48 Å. The O moves 0.32 Å relative to those neighbours.", "At a charge of +1 it or the atoms near it can rearrange, but the best such structure that was found misses being stable by 0.66 eV where it comes nearest: it has 4 O at 1.68 to 1.83 Å, where Si had 4 O at 1.61 to 1.64 Å, and lies 0.4 Å off the site, and one O atom has moved 0.8 Å off its site, and two O have formed a bond of 1.57 Å.", "At a charge of 0 the defect can capture an electron from the conduction-band bottom, which frees 5.28 eV. The atoms then move, by 4.1 amu^½ Å in mass-weighted distance, and give 1.55 eV to phonons, so the emission peaks at 3.74 eV. Of that relaxation, 0.47 eV is the correction for the cell's size, mostly for the ions' polarisation beyond it. The motion and its forces are only those within the cell. By the forces that set off that motion, the phonons' mean energy is 66 meV, and so the Huang–Rhys factor is 23. That makes the band 0.75 eV wide at half its height in the cold, and 0.81 eV at 300 K. The two states' parabolas cross 2.3 eV up, which is the classical barrier to capture without light. Any error in HSE06's gap passes into these energies. Stiff modes rule the phonons' mean energy, so the Huang–Rhys factor is a lower bound. The electron is taken from its band's edge, though by this method it first traps itself in this crystal, by 0.49 eV, which would lower the zero-phonon line by as much. In our tests in GaN, this method's emission peaks were 0.15 to 0.9 eV too low.", "By this method a hole also traps itself in the perfect crystal, by 1.02 eV, so no more than the rest of its depth binds it to the defect.", "O₂ is taken as no richer than at 1000 K and 1 bar, and all else is at 0 K. With the Fermi level less than 3.59 eV below the conduction-band bottom its energy is below zero, so it would form until it had pushed the Fermi level back.", "Only the nearest neighbours are listed, so longer bonds may be left out. HSE06 often makes so wide a gap too narrow, by a few tenths of an eV or, in the widest, by over 2 eV, so levels may lie further from one edge or both than is given, and one just inside the true gap may be missed. The edges' error also passes into the formation energies of charged states, and of those with a shallow or localised carrier."]}, "run_times": {"this_property": ["Our DFT code, r²SCAN single point (32 atoms, 24 k-points): 6 s on 16 vCPUs (AMD EPYC).", "Our DFT code, HSE06 single point with band energies (32 atoms, 18 k-points, bands at 1 k-point): 2.8 min on 16 vCPUs (AMD EPYC).", "Our DFT code, r²SCAN single point with band energies (32 atoms, 54 k-points, bands at 4 k-points): 13 s on 16 vCPUs (Intel Xeon).", "Our DFT code, r²SCAN DFPT Γ-point phonons, permittivity and Born charges with their ground state (32 atoms, 24 k-points, further k-points of its own for the field's response): 86 s on 16 vCPUs (AMD EPYC).", "pydefect, finite-size charge corrections, 22 runs: 2 to 3 s each on 4 vCPUs, summing to 51 s.", "Its runs, timed or not, include those on the perfect crystal, and any on an element, but not those behind its hull of competing phases."]}}